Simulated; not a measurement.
{"formula": "BaAu4Al8Si", "space_group": "I4/mmm", "property": "electric field gradients and quadrupole couplings", "method": {"name": "r²SCAN", "program": "dft", "known_error": "In our tests on 74 crystals, 83 quadrupole couplings of various elements lay typically 10% from the measured ones, and within 25% four times in five, though small ones can be far off."}, "notes": ["Spin–orbit coupling is left out, which can move the gradients at and beside Au. In our tests it moved some heavy elements' by next to nothing, and Bi's in Bi₂Se₃ by over half."], "caution": "Some of these results are doubtful; see the notes after them.", "structure": {"cell": {"a": 6.118, "c": 28.884}, "sites": [["Ba", "4d", 0, 0.5, 0.25], ["Au", "2a", 0, 0, 0], ["Au", "2b", 0, 0, 0.5], ["Au", "4e", 0, 0, 0.2027], ["Au", "8g", 0, 0.5, 0.1024], ["Al", "16m", 0.2489, 0.2489, 0.4489], ["Al", "16m", 0.2491, 0.2491, 0.3478], ["Si", "4e", 0, 0, 0.2964]], "relaxed_in": "r²SCAN", "starting_structure": "a guess, made by putting other elements into another crystal's structure, and relaxing or resizing it with learned potentials"}, "values": {"sites": null}, "ground_state": {"method": "r²SCAN", "program": "dft", "energy_above_hull_meV_per_atom": 0, "magnetic_order": "none"}, "notes_on_the_results": {"notes": ["The gradients are for atoms at rest. Vzz is the tensor's principal value of largest size, in 10²¹ V/m², and η its asymmetry. C_Q is the size of eQVzz/h, for ¹⁹⁷Au, which has spin 3/2 and Q = +547 mb (Stone, IAEA, INDC(NDS)-0833, 2021). A site's number counts its element's sites in the structure's order. None is given as a value, since a gradient at Au didn't settle.", "The gradient at Au1 didn't settle, since its Vzz of about −3.39 changes by 2.04 on a coarser mesh of k-points.", "At Au2, Vzz = −5.25 along c and η = 0, so ¹⁹⁷Au has C_Q = 69.4 MHz and its NQR line at 34.7 MHz. A coarser mesh of k-points changes it by 23%.", "At Au3, Vzz = −6.34 along c (towards a neighbouring Si) and η = 0, so ¹⁹⁷Au has C_Q = 83.8 MHz and its NQR line at 41.9 MHz. A coarser mesh of k-points changes it by 20%.", "At Au4, Vzz = ±7.13 and η = 0.99, so ¹⁹⁷Au has C_Q = 94.3 MHz and its NQR line at 54.4 MHz. A coarser mesh of k-points changes it by 13%.", "By Löwdin's projections, Au2's d orbitals hold 9.48 electrons, and dxy + dx²−y² − (dxz + dyz)/2 − dz² is 0.00, with z along the axis of Vzz; Au3's d orbitals hold 9.56 electrons, and dxy + dx²−y² − (dxz + dyz)/2 − dz² is −0.01, with z along the axis of Vzz; Au4's d orbitals hold 9.49 electrons, and dxy + dx²−y² − (dxz + dyz)/2 − dz² is +0.01, with z along the axis of Vzz. These counts move charge from anions to cations, so they compare only between sites with like neighbours, and to about 0.03 electron. A positive imbalance makes Vzz more positive, but uneven p orbitals, which aren't counted, often outweigh it.", "Vzz at other sites: Ba +9.70, Al1 −0.38, Al2 +1.32, Si +0.04. Vzz at Si is unsure, since it changes much with the k-points.", "At another element's site that isn't called unsure, a coarser mesh of k-points may change the gradient by up to a quarter, or by 0.04 × 10²¹ V/m² where it is small."]}, "run_times": {"this_property": ["r²SCAN single point with electric field gradients, 2 runs (28 atoms, 800 eV cutoff): 45 s (100 k-points) and 69 s (243 k-points) on 16 vCPUs (Intel Xeon).", "r²SCAN single point (28 atoms, 243 k-points): 15 s on 16 vCPUs (AMD EPYC).", "Together these used 34 vCPU-minutes."]}}